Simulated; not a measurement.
{"material": "amorphous SiO₂/largely crystalline HfO₂ with an oxide layer of 75% Ti and 25% Ce", "family": "dipole layers between amorphous silica and largely crystalline hafnia", "design": {"dopant": "Ti", "codopant": "Ce", "share": 25}, "added_cations_1e14_per_cm2": {"Ce": 1.81, "Ti": 5.44}, "method": "Learned potentials made this structure. NEP89 quenched the two films, and PET-MAD relaxed them, and then, with every mass set to 25 u, melted the middle of the stack at 5000 K, held it at 3200 K for 4.5 ps, cooled it to 1400 K in 9 ps and then to 100 K, and relaxed it. r²SCAN at 500 eV (PAW, Γ point, dipole correction) then relaxed it for up to 12 steps, towards 0.12 eV/Å. Atoms tagged 0 stayed where the potentials put them, and those tagged 2 moved as one body. The undoped stacks' and crystalline oxides' values were calculated beforehand in the DFT code, with the same PAW files. A threshold shift is the vacuum step of a blank, which is the same stack with a layer of HfO₂, less this stack's.", "check_against_measurements": "This method missed its check: for six elements, differences between mean shifts were 0.32 V off, where 0.25 was allowed and predicting no change gives 0.44. That supports a large change's direction, and not its size. The other quantities are unchecked. No measured shift was compared for Ce. Measured with Ti alone, in other stacks: about +0.25 V for 1 nm of its oxide (Maeng et al., Applied Physics Letters 96, 082905, 2010).", "limits": "There is no silicon channel, gate metal or fixed charge, and the layer was put at the interface by hand. The potentials have no explicit long-range electrostatics. PET-MAD's energies favour large dipoles more than r²SCAN's do, so it probably exaggerates differences between layers. The slab's free faces can set its gap. The melt's height is fixed by an assumed volume for each oxide, which the added thickness mostly repeats.", "note": "This is one small glass. Its step scatters from glass to glass by 0.6 to 1.2 V, depending on the layer, so only the mean of many is a prediction. A state's shares are as the DFT code divides it among the atoms, and another division would give other shares.", "zero_of_the_shifts": "The blank only adds HfO₂ to HfO₂, which should shift nothing, yet its vacuum step lies 0.26 ± 0.05 V from that of the stack with no layer, for an unknown cause. So the zero of these shifts is unsure by about that much, and those from the blank were mostly more negative than the measured ones.", "threshold_shift_of_all_cells_V": {"mean": -0.278, "standard_error": 0.061, "cells": 122, "mean_from_the_stack_with_no_layer": -0.015}, "r2SCAN": {"vacuum_step_hafnia_less_silica_eV": -1.284, "slab_gap_eV": 1.43, "highest_filled_state_shares": {"Si": 0.0, "O": 0.95, "Hf": 0.04, "Ti": 0.0, "Ce": 0.0}, "lowest_empty_state_shares": {"Si": 0.0, "O": 0.05, "Hf": 0.0, "Ti": 0.0, "Ce": 0.94}, "threshold_shift_V": -0.342, "largest_force_left_eV_per_angstrom": 0.07, "dopants": {"Ce": {"effective_coordination_number": 5.25, "oxygen_bond_angstrom": 2.257, "share_of_its_oxygens_on_Si": 0.17, "share_of_its_oxygens_on_Hf": 0.75}, "Ti": {"effective_coordination_number": 4.38, "oxygen_bond_angstrom": 1.874, "share_of_its_oxygens_on_Si": 0.45, "share_of_its_oxygens_on_Hf": 0.36}}, "Si_O_Si_bridges": 42, "oxygens_on_one_Si": 12, "O_O_bonds": 0}, "structure_from_the_learned_potentials": {"cell_angstrom": [10.5, 10.5, 29.0], "elements": "Si Si O O Si O O Si O Si Si Si O O O O Si Si O O O O Si O O O O O Si O Si O O O O O Si O Si O Si O O O O O O O O O Si O Si Si Si Si O Si O O O O O Si Si O O O O O O Si O O O O O O Hf O O O O O Hf O O Hf O Hf O O Hf O O O Hf Hf O Hf Hf O O Hf O O O O Hf Hf O Hf Hf Hf O O O O Hf O O O O O O O Hf O Hf Hf O O Hf O O O O Hf Hf Hf O Hf O O O O O O O Ti O Ti Ti Ti O O O Ti Ce O O Ce O Ti O O O O", "tags": "100111101110010111010010101001011010100111000111111010001110000100111010112212212112222221111121121222211212222121211112221111112122212121211122111111111111111111111111", "positions_angstrom": [[5.708, 6.786, 12.93], [10.06, 7.42, 6.354], [2.42, 7.739, 7.492], [3.833, 7.606, 9.621], [0.854, 10.492, 15.609], [0.448, 3.58, 9.279], [6.068, 5.989, 9.615], [6.4, 3.985, 6.9], [5.778, 10.464, 10.854], [2.592, 2.081, 11.941], [8.282, 2.549, 11.375], [7.18, 6.887, 6.048], [9.618, 8.591, 7.406], [3.665, 9.682, 12.561], [2.889, 2.609, 8.416], [0.84, 9.413, 10.04], [0.56, 3.943, 10.824], [7.278, 4.892, 9.633], [6.654, 5.325, 5.958], [9.291, 6.331, 12.817], [2.307, 5.9, 5.697], [6.117, 7.909, 5.317], [4.567, 6.235, 10.205], [0.992, 3.598, 6.891], [4.056, 4.674, 9.973], [8.722, 7.001, 5.488], [9.272, 8.146, 10.959], [6.251, 1.048, 8.464], [8.091, 9.01, 7.771], [7.276, 4.351, 15.977], [3.432, 8.661, 8.343], [2.001, 1.023, 10.776], [4.87, 2.639, 14.867], [0.709, 1.144, 8.338], [7.238, 3.676, 10.759], [4.889, 4.062, 7.47], [8.435, 6.883, 11.484], [2.571, 5.163, 8.171], [4.986, 8.916, 5.942], [0.96, 7.82, 12.304], [1.599, 0.204, 9.404], [3.816, 5.164, 14.569], [0.806, 8.001, 5.45], [0.138, 6.085, 7.115], [6.625, 2.439, 6.319], [6.361, 5.606, 13.866], [8.102, 1.298, 10.343], [6.99, 7.317, 12.048], [9.776, 3.206, 11.488], [8.464, 5.825, 10.25], [0.433, 6.282, 12.538], [2.778, 10.134, 8.335], [0.099, 8.938, 11.414], [1.266, 2.675, 8.225], [3.678, 4.028, 8.537], [6.469, 0.862, 6.84], [0.579, 5.531, 11.111], [4.889, 0.233, 12.215], [10.127, 10.197, 12.312], [7.447, 4.266, 8.1], [7.717, 10.283, 6.783], [4.834, 8.659, 7.548], [3.55, 8.438, 5.256], [6.927, 0.336, 9.768], [1.484, 5.181, 6.945], [7.299, 7.582, 7.533], [2.025, 3.473, 11.326], [7.692, 9.498, 9.254], [1.636, 9.588, 14.523], [5.354, 0.035, 5.915], [4.589, 6.37, 11.829], [2.321, 7.546, 5.878], [6.402, 0.418, 16.208], [2.376, 6.097, 18.047], [3.733, 4.346, 23.693], [6.178, 7.84, 23.741], [7.928, 0.828, 20.104], [6.498, 6.088, 21.929], [7.615, 0.84, 22.209], [10.368, 5.674, 17.768], [3.777, 6.085, 21.733], [10.402, 0.595, 19.601], [2.696, 7.925, 20.07], [9.032, 9.588, 21.732], [7.616, 4.339, 22.215], [8.986, 7.841, 23.69], [3.732, 0.841, 23.684], [2.366, 7.837, 22.211], [6.173, 0.836, 23.734], [1.319, 4.238, 18.371], [5.463, 9.613, 18.186], [10.402, 4.332, 19.889], [9.249, 9.448, 19.655], [7.943, 7.738, 20.054], [8.98, 0.842, 23.685], [8.013, 9.46, 14.205], [0.802, 7.498, 17.2], [10.28, 6.088, 23.318], [10.363, 7.866, 19.042], [2.367, 4.34, 22.215], [5.031, 9.586, 23.312], [6.497, 2.59, 21.927], [1.252, 9.589, 21.931], [6.656, 4.135, 18.051], [2.784, 2.572, 18.145], [6.177, 4.335, 23.744], [0.57, 9.663, 17.032], [9.025, 2.594, 21.733], [5.029, 6.087, 23.32], [2.363, 0.84, 22.213], [3.776, 2.596, 21.734], [9.173, 5.977, 19.487], [7.618, 7.838, 22.214], [4.116, 2.656, 19.648], [1.248, 6.088, 21.924], [1.811, 1.184, 16.177], [8.102, 1.867, 12.844], [7.969, 9.543, 18.169], [9.291, 2.535, 19.594], [8.984, 4.346, 23.69], [3.78, 9.586, 21.728], [1.246, 2.589, 21.923], [5.203, 0.89, 19.924], [5.144, 4.468, 19.446], [2.625, 4.368, 20.036], [4.703, 6.866, 17.704], [1.478, 0.888, 18.335], [0.211, 2.564, 18.095], [10.279, 9.588, 23.32], [3.875, 6.301, 19.603], [0.928, 7.836, 23.74], [0.922, 0.84, 23.742], [5.028, 2.589, 23.32], [9.97, 7.359, 15.776], [0.927, 4.336, 23.741], [7.874, 4.319, 19.926], [3.736, 7.839, 23.683], [4.013, 9.626, 19.635], [10.278, 2.589, 23.318], [6.532, 7.914, 18.325], [5.403, 2.337, 17.909], [6.699, 0.74, 18.428], [6.502, 9.587, 21.921], [9.026, 6.09, 21.732], [1.143, 5.398, 13.68], [5.08, 7.886, 13.934], [2.026, 4.386, 16.196], [3.069, 10.204, 17.941], [7.628, 6.075, 18.003], [2.282, 4.158, 14.429], [6.806, 7.958, 16.148], [5.583, 4.259, 15.064], [3.519, 6.008, 16.492], [6.297, 9.598, 14.985], [4.224, 9.775, 15.329], [4.168, 1.695, 11.964], [4.952, 4.648, 16.735], [8.952, 0.342, 13.551], [8.158, 6.426, 15.528], [5.869, 0.163, 13.48], [7.908, 2.488, 18.119], [4.101, 1.251, 16.32], [5.255, 7.791, 19.942], [3.275, 8.823, 14.183], [2.567, 7.41, 15.776], [2.597, 0.865, 20.122], [10.038, 0.678, 14.96], [2.224, 2.446, 13.527]]}, "structure_after_r2SCAN": {"cell_angstrom": [10.5, 10.5, 29.0], "elements": "Si Si O O Si O O Si O Si Si Si O O O O Si Si O O O O Si O O O O O Si O Si O O O O O Si O Si O Si O O O O O O O O O Si O Si Si Si Si O Si O O O O O Si Si O O O O O O Si O O O O O O Hf O O O O O Hf O O Hf O Hf O O Hf O O O Hf Hf O Hf Hf O O Hf O O O O Hf Hf O Hf Hf Hf O O O O Hf O O O O O O O Hf O Hf Hf O O Hf O O O O Hf Hf Hf O Hf O O O O O O O Ti O Ti Ti Ti O O O Ti Ce O O Ce O Ti O O O O", "tags": "100111101110010111010010101001011010100111000111111010001110000100111010112212212112222221111121121222211212222121211112221111112122212121211122111111111111111111111111", "positions_angstrom": [[5.782, 6.908, 12.76], [10.06, 7.42, 6.354], [2.42, 7.739, 7.492], [3.817, 7.611, 9.605], [0.906, 10.542, 15.372], [0.43, 3.57, 9.261], [6.05, 6.001, 9.536], [6.4, 3.985, 6.9], [5.798, 10.406, 10.756], [2.631, 2.116, 11.819], [8.265, 2.621, 11.349], [7.18, 6.887, 6.048], [9.618, 8.591, 7.406], [3.648, 9.734, 12.342], [2.889, 2.609, 8.416], [0.904, 9.405, 9.985], [0.543, 3.991, 10.784], [7.27, 4.927, 9.598], [6.654, 5.325, 5.958], [9.296, 6.395, 12.698], [2.307, 5.9, 5.697], [6.117, 7.909, 5.317], [4.563, 6.245, 10.148], [0.992, 3.598, 6.891], [4.057, 4.673, 9.972], [8.722, 7.001, 5.488], [9.336, 8.188, 10.846], [6.251, 1.048, 8.464], [8.091, 9.01, 7.771], [7.428, 4.384, 15.646], [3.432, 8.661, 8.343], [1.963, 1.08, 10.716], [5.042, 2.726, 14.479], [0.709, 1.144, 8.338], [7.216, 3.747, 10.755], [4.889, 4.062, 7.47], [8.46, 6.958, 11.348], [2.571, 5.163, 8.171], [4.986, 8.916, 5.942], [0.991, 7.868, 12.229], [1.61, 0.215, 9.369], [3.942, 5.24, 14.243], [0.806, 8.001, 5.45], [0.138, 6.085, 7.115], [6.625, 2.439, 6.319], [6.511, 5.75, 13.656], [8.093, 1.356, 10.332], [7.015, 7.453, 11.84], [9.756, 3.288, 11.466], [8.472, 5.87, 10.149], [0.446, 6.341, 12.423], [2.778, 10.134, 8.335], [0.138, 8.985, 11.345], [1.266, 2.675, 8.225], [3.678, 4.028, 8.537], [6.469, 0.862, 6.84], [0.578, 5.589, 10.997], [4.868, 0.281, 12.036], [10.168, 10.278, 12.188], [7.447, 4.266, 8.1], [7.717, 10.283, 6.783], [4.834, 8.659, 7.548], [3.55, 8.438, 5.256], [6.965, 0.351, 9.741], [1.484, 5.181, 6.945], [7.299, 7.582, 7.533], [2.008, 3.539, 11.317], [7.753, 9.524, 9.25], [1.636, 9.645, 14.258], [5.354, 0.035, 5.915], [4.622, 6.408, 11.76], [2.321, 7.546, 5.878], [6.476, 0.477, 15.896], [2.545, 6.146, 17.68], [3.921, 4.406, 23.306], [6.366, 7.901, 23.354], [8.109, 0.878, 19.713], [6.686, 6.149, 21.542], [7.803, 0.901, 21.822], [10.525, 5.719, 17.358], [3.965, 6.146, 21.346], [10.578, 0.661, 19.27], [2.873, 8.002, 19.657], [9.22, 9.648, 21.345], [7.804, 4.4, 21.828], [9.174, 7.901, 23.303], [3.92, 0.902, 23.297], [2.555, 7.898, 21.824], [6.361, 0.896, 23.347], [1.49, 4.291, 18.013], [5.657, 9.635, 17.86], [10.575, 4.41, 19.516], [9.433, 9.512, 19.267], [8.123, 7.805, 19.673], [9.168, 0.903, 23.298], [7.987, 9.491, 13.864], [0.96, 7.532, 16.87], [10.468, 6.148, 22.931], [10.527, 7.879, 18.704], [2.555, 4.4, 21.828], [5.22, 9.646, 22.925], [6.685, 2.651, 21.54], [1.44, 9.649, 21.544], [6.836, 4.179, 17.706], [2.95, 2.641, 17.776], [6.365, 4.396, 23.357], [0.741, 9.703, 16.809], [9.214, 2.654, 21.346], [5.217, 6.147, 22.933], [2.551, 0.901, 21.826], [3.964, 2.657, 21.347], [9.358, 6.042, 19.12], [7.806, 7.898, 21.827], [4.295, 2.722, 19.272], [1.436, 6.148, 21.536], [1.875, 1.244, 15.872], [8.087, 1.964, 12.822], [8.155, 9.6, 17.784], [9.451, 2.588, 19.224], [9.172, 4.406, 23.303], [3.968, 9.646, 21.341], [1.434, 2.649, 21.536], [5.384, 0.956, 19.544], [5.317, 4.542, 19.075], [2.805, 4.427, 19.658], [4.862, 6.948, 17.313], [1.644, 0.959, 18.012], [0.38, 2.621, 17.756], [10.467, 9.648, 22.933], [4.05, 6.355, 19.233], [1.116, 7.896, 23.353], [1.111, 0.901, 23.355], [5.217, 2.649, 22.932], [10.109, 7.49, 15.441], [1.115, 4.397, 23.354], [8.049, 4.37, 19.542], [3.924, 7.9, 23.296], [4.198, 9.682, 19.258], [10.466, 2.649, 22.93], [6.727, 7.966, 17.986], [5.566, 2.412, 17.547], [6.856, 0.792, 18.046], [6.691, 9.647, 21.534], [9.214, 6.151, 21.345], [1.147, 5.447, 13.55], [5.17, 8.01, 13.757], [2.202, 4.392, 15.88], [3.306, 10.369, 17.563], [7.811, 6.124, 17.627], [2.413, 4.221, 14.134], [6.978, 7.982, 15.827], [5.735, 4.329, 14.743], [3.701, 6.083, 16.143], [6.315, 9.624, 14.708], [4.216, 9.839, 15.098], [4.208, 1.753, 11.7], [5.083, 4.693, 16.398], [8.964, 0.407, 13.407], [8.339, 6.456, 15.241], [5.813, 0.281, 13.324], [8.079, 2.539, 17.742], [4.19, 1.392, 15.939], [5.437, 7.807, 19.577], [3.276, 8.872, 13.974], [2.659, 7.461, 15.436], [2.784, 0.93, 19.75], [10.008, 0.669, 14.862], [2.377, 2.418, 13.427]]}, "run_times": ["melt and quench of 2 cells with the learned potential PET-MAD, 64 runs (168 atoms): 2,931 to 5,860 s each on 4 vCPUs (AMD EPYC).", "r²SCAN relaxation, 128 runs (168 atoms): 215 to 11,271 s each on 16 vCPUs (AMD EPYC, Intel Xeon).", "HSE06 single point, 4 runs (168 atoms): 455 to 694 s each on 16 vCPUs (AMD EPYC)."]}